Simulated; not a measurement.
{"formula": "Bi2WO6", "space_group": "C2/m", "property": "lattice thermal conductivity", "of": {"temperature_K": 300}, "method": {"name": "harmonic phonons by finite displacements in r²SCAN", "program": "Our DFT code for the forces and phonopy 4.13 for the interpolation, with our own scripts for the force constants and sums", "known_error": "In our tests of r²SCAN, 11 of 136 crystals with a measured structure had an imaginary mode, and in 7 crystals whose lowest mode was at 20i to 73i cm⁻¹, VASP's lay within 9 cm⁻¹ of it."}, "notes": ["The vibrations are calculated without spin–orbit coupling, which can shift them with such heavy atoms.", "The remaining notes are on the crystal's structure and ground state.", "A real form can lie above another if it is made at high pressure or temperature. DFT can also misrank two forms, as r²SCAN puts rutile above anatase, and hcp Co above bcc.", "With spin–orbit coupling a gap in r²SCAN is usually too narrow, so it needn't be nearer the real one than the gap without."], "caution": "Some of these results are doubtful; see the notes after them.", "structure": {"cell": {"a": 16.205, "b": 3.809, "c": 8.247, "beta": 102.09}, "sites": [["Bi", "4i", 0.167, 0, 0.07], ["Bi", "4i", 0.1798, 0, 0.6034], ["W", "4i", 0.4967, 0, 0.2961], ["O", "4i", 0.0062, 0, 0.6851], ["O", "4i", 0.2318, 0, 0.3647], ["O", "4i", 0.2526, 0, 0.8819], ["O", "4i", 0.3917, 0, 0.1615], ["O", "4i", 0.4219, 0, 0.4898], ["O", "4i", 0.4289, 0, 0.8329]], "relaxed_in": "r²SCAN", "starting_structure": "a calculated one from the Materials Project"}, "values": {"conductivity_W_per_m_K": null}, "ground_state": {"method": "r²SCAN", "program": "our DFT code", "energy_above_hull_meV_per_atom": 22, "magnetic_order": "none"}, "notes_on_the_results": {"notes": ["No conductivity was calculated, since the Boltzmann equation needs every phonon to be real.", "There are imaginary modes at 6 of the 6 wavevectors that were calculated. The lowest calculated mode is 159i cm⁻¹ at Γ. It has 80% of its kinetic energy on O and 19% on W, and moves the atoms mostly along b. O moves furthest. So the crystal would distort at 0 K, unless zero-point motion prevents it. Heat can make such a structure stable, which harmonic phonons can't show.", "The remaining notes are on the crystal's structure and ground state.", "The crystal lies 22 meV per atom above another structure of this formula, a measured one (COD 2108252) in space group Pca2_1.", "Without spin–orbit coupling, a wide gap in r²SCAN of an oxide of Bi is typically within about 10% of the measured edge of absorption."]}, "run_times": {"this_property": ["Our DFT code, r²SCAN single point, 145 runs: from 11 s (18 atoms, 112 k-points) to 70 s (36 atoms, 56 k-points) on 16 vCPUs, summing to 72 min.", "Our DFT code, r²SCAN DFPT permittivity and Born charges with their ground state (18 atoms, 80 k-points, further k-points of its own for the field's response): 29 s on 16 vCPUs (AMD EPYC).", "phonopy, phonon spectrum and thermal properties from given force constants (18 atoms): 8 s on 4 vCPUs (AMD EPYC).", "phonopy, phonon density of states from given force constants (18 atoms): 5 s on 4 vCPUs (AMD EPYC).", "Together these used 19 vCPU-hours."]}}